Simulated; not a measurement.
{"formula": "Ba2AlPaS6", "space_group": "Fm-3m", "property": "relaxed structure and formation energy", "method": {"name": "r²SCAN+rVV10", "program": "dft", "known_error": "On compounds of Pa to Cm in our tests, with or without rVV10, it missed over 50 measured formation enthalpies by 0.07 to 0.08 eV per atom and 147 volumes by 2.2% on average. Its competing phases and elements may have used any of our builds. Put on one zero, their energies agreed within 0.13 meV per atom in nine of ten, but about one magnetic run in fifty ended in another state."}, "notes": ["A learned potential took the relaxation's first steps, and DFT finished it. No distortion of lower symmetry was looked for, except any that an order of spins or orbitals brings, so the crystal may be unstable against one.", "The values with spin–orbit coupling rest on a further run, with no atom moved. All the others leave it out. With Pa to Cm we haven't tested the coupling's effect on the formation energy against measurement, and it can differ much between functionals and between programs.", "The hull is built from a list of measured and predicted phases of these elements, in the same method. Most of those were relaxed by a learned potential and then loosely by DFT, which in a few left the potential's cell as it was.", "In our tests the cohesive energies of Th to Cm missed by up to 1 eV per atom.", "The formation energy is relative to bcc Ba, fcc Al, tetragonal Pa and orthorhombic S₈.", "Our list of phases has no other structure of this formula, so none was compared.", "Few compounds of Pa have been made, so a missing competing phase is likelier than usual.", "Protactinium has no stable isotope, so this crystal is radioactive.", "The gap in r²SCAN+rVV10 is typically 20 to 30% too narrow, by our tests.", "With spin–orbit coupling a gap in r²SCAN+rVV10 is usually too narrow, so it needn't be nearer the real one than the gap without."], "values": {"formation_energy_eV_per_atom": -1.993, "energy_above_hull_meV_per_atom": 24, "cohesive_energy_eV_per_atom": 5.34, "band_gap_eV": 1.6, "gap_is_direct": true, "least_direct_gap_eV": 1.6, "density_g_per_cm3": 4.91, "volume_Å3_per_atom": 24.54, "magnetic_order": "none", "formation_energy_with_spin_orbit_eV_per_atom": -2.0, "band_gap_with_spin_orbit_eV": 1.47, "least_direct_gap_with_spin_orbit_eV": 1.49, "dimensions_of_bonding": 3, "is_polar": false, "nearest_neighbours_Å": {"Al–S": 2.38, "Pa–S": 2.59, "Ba–S": 3.52}, "neighbours": {"Ba": "12 S at 3.52 Å [BaS₁₂ cuboctahedron]", "Al": "6 S at 2.38 Å [AlS₆ octahedron]", "Pa": "6 S at 2.59 Å [PaS₆ octahedron]", "S": "1 Al at 2.38 Å, 1 Pa at 2.59 Å and 4 Ba at 3.52 Å"}, "lowest_mixture_of_other_formulas": [{"formula": "Ba5Pa3S12", "space_group": "P-62m", "share_of_atoms": 0.533, "formation_energy_eV_per_atom": -2.245, "structure_is_by_analogy": true}, {"formula": "BaAl2S4", "space_group": "Fddd", "share_of_atoms": 0.35, "formation_energy_eV_per_atom": -1.737, "structure_is_from": "OQMD"}, {"formula": "BaPa2S6", "space_group": "C2/c", "share_of_atoms": 0.09, "formation_energy_eV_per_atom": -1.963, "structure_is_by_analogy": true}, {"formula": "BaS3", "space_group": "P-42_1m", "share_of_atoms": 0.027, "formation_energy_eV_per_atom": -1.321, "structure_is_from": "the Materials Project"}], "energy_above_that_mixture_meV_per_atom": 24}, "structure": {"cell": {"a": 9.938}, "sites": [["Ba", "8c", 0.25, 0.25, 0.25], ["Al", "4a", 0, 0, 0], ["Pa", "4b", 0.5, 0.5, 0.5], ["S", "24e", 0.2397, 0, 0]], "relaxed_in": "r²SCAN+rVV10", "before_relaxation": {"source": "a calculated one from the Alexandria database", "space_group": "Fm-3m", "cell": {"a": 10.014}, "sites": [["Ba", "8c", 0.25, 0.25, 0.25], ["Al", "4a", 0, 0, 0], ["Pa", "4b", 0.5, 0.5, 0.5], ["S", "24e", 0.24, 0, 0]]}}, "notes_on_the_results": {"notes": ["Through its 12 S, Ba shares faces with 6 Ba, 4 Al and 4 Pa, and corners with 12 Ba. Through its 6 S, Al shares faces with 8 Ba, and corners with 6 Pa. Through its 6 S, Pa shares faces with 8 Ba, and corners with 6 Al.", "No moments survive from a start with parallel spins.", "The band gap is direct, at Γ. The conduction bands are as low at L, to within 0.01 eV."]}, "run_times": {"relaxation_and_ground_state": ["The learned potential PET-MAD, first guess at the structure, which DFT may not use (10 atoms): 10 s on 4 vCPUs (AMD EPYC).", "r²SCAN+rVV10 single point, 3 runs (10 atoms): from 6 s (3×3×3 k-mesh) to 13 s (4×4×4 k-mesh, spin-polarised) on 4 vCPUs (Intel Xeon), summing to 30 s.", "r²SCAN+rVV10 relaxation (10 atoms, 4×4×4 k-mesh, 4 steps): 18 s on 4 vCPUs (Intel Xeon).", "r²SCAN+rVV10 single point with band energies, 2 runs (10 atoms, 4×4×4 k-mesh): 9 s (bands at 5 k-points) and 11 s (bands at 20 k-points) on 4 vCPUs (Intel Xeon).", "r²SCAN+rVV10+SOC single point with band energies (10 atoms, 3×3×3 k-mesh, bands at 6 k-points): 13 s on 4 vCPUs (Intel Xeon).", "r²SCAN+rVV10+SOC single point with band energies (10 atoms, 3×3×3 k-mesh, with a search for the band edges over many further k-points): 7 s on 16 vCPUs (Intel Xeon).", "Together these used 7.9 vCPU-minutes."]}}